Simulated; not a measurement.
{"formula": "Ba3PaZr2O9", "space_group": "P-3m1", "property": "electric field gradients and quadrupole couplings", "method": {"name": "r²SCAN", "program": "dft", "known_error": "In our tests on 74 crystals, none a known magnet or with a U, 83 quadrupole couplings lay typically 10% from the measured ones, but small ones can be far off, and in four salts with nearly degenerate d orbitals Fe's Mössbauer splittings were mostly 1.6 to 3 times too large."}, "notes": ["The gradients are for atoms at rest. Vzz is the tensor's principal value of largest size. A coupling is the size of eQVzz/h, for the isotope's tabulated quadrupole moment Q (Stone, IAEA, INDC(NDS)-0833, 2021). A site's number counts its element's sites in the structure's order.", "Spin–orbit coupling is left out, which can move the gradients at and beside Pa. In our tests it moved some heavy elements' by next to nothing, and Bi's in Bi₂Se₃ by over half.", "The gradients are those of the magnetic state, whose order, uneven filling of the orbitals or slight distortion can give a site a gradient or an asymmetry that the structure's symmetry forbids. Where it makes a site's atoms differ, the largest is given. An NQR line leaves out the hyperfine field of that order, which would split it.", "The remaining notes are on the crystal's structure and ground state.", "Few compounds of Pa have been made, so a missing competing phase is likelier than usual.", "A partly filled 5f shell has several states in r²SCAN, and a calculation can end in one that is up to 0.1 eV per atom above the lowest, with another gap and another ranking of the magnetic orders.", "r²SCAN can give a metal moments that are too large, or that the real one lacks, and can choose the wrong order."], "caution": "Some of these results are doubtful; see the notes after them.", "structure": {"cell": {"a": 6.068, "c": 7.464}, "sites": [["Ba", "1a", 0, 0, 0], ["Ba", "2d", "1/3", "2/3", 0.326], ["Pa", "1b", 0, 0, 0.5], ["Zr", "2d", "1/3", "2/3", 0.8408], ["O", "3e", 0.5, 0, 0], ["O", "6i", 0.1721, 0.8279, 0.6765]], "relaxed_in": "r²SCAN", "starting_structure": "a calculated one from the Alexandria database"}, "values": {"sites": {"Ba1": {"Vzz_1e21_V_per_m2": 1.11, "asymmetry": 0.0, "isotope": "137Ba", "quadrupole_coupling_size_MHz": 6.36, "highest_NQR_line_MHz": 3.18}, "Ba2": {"Vzz_1e21_V_per_m2": 0.07, "asymmetry": 0.0, "isotope": "137Ba", "quadrupole_coupling_size_MHz": 0.404, "highest_NQR_line_MHz": 0.202}, "Pa": {"Vzz_1e21_V_per_m2": null}, "Zr": {"Vzz_1e21_V_per_m2": 0.59, "asymmetry": 0.0, "isotope": "91Zr", "quadrupole_coupling_size_MHz": 2.52, "highest_NQR_line_MHz": 0.755}, "O1": {"Vzz_1e21_V_per_m2": -1.46, "asymmetry": 0.16, "Vzz_axis": "towards a neighbouring Zr", "isotope": "17O", "quadrupole_coupling_size_MHz": 0.901, "highest_NQR_line_MHz": 0.269}, "O2": {"Vzz_1e21_V_per_m2": -2.26, "asymmetry": 0.05, "Vzz_axis": "along its bonds to Pa and Zr", "isotope": "17O", "quadrupole_coupling_size_MHz": 1.4, "highest_NQR_line_MHz": 0.419}}}, "ground_state": {"method": "r²SCAN", "program": "dft", "energy_above_hull_meV_per_atom": 23, "magnetic_order": "ferromagnetic", "kind_of_order_is_decided_in_this_method": false}, "notes_on_the_results": {"notes": ["In 10²¹ V/m², Vzz comes out as −9.98 (asymmetry 0.00) at Pa. That isn't given as a value, since the f shell may be partly filled, and this calculation can't be relied on for which of its orbitals are filled.", "By Löwdin's projections, O1's p orbital along the axis of Vzz holds 1.67 electrons, and the two across it 1.67 each on average; O2's p orbital along the axis of Vzz holds 1.64 electrons, and the two across it 1.65 each on average. These counts move charge from anions to cations, so they compare only between sites with like neighbours, and to about 0.03 electron. In our tests an imbalance of under 0.2 electron followed the gradient poorly.", "At Ba1, Ba2 and Zr, a coarser mesh of k-points may change the gradient by up to a quarter, or by 0.04 × 10²¹ V/m² where it is small.", "The remaining notes are on the crystal's structure and ground state.", "The ground state's moments on protactinium are the spins alone, without the orbital moments that spin–orbit coupling brings. The real moments on protactinium, and their order, may be quite different, or they may vanish.", "The magnetic order is undecided, since the lowest states are too close to rank with confidence.", "The ground state's Fermi level lies about 0.1 eV above a gap of about 4.0 eV, with 1 electron between them for every 15 atoms. r²SCAN puts the filled 5f levels of protactinium too high and the empty ones too low, which can close a gap, and then makes its magnetic order unreliable. Such salts are usually insulators, so the real crystal may well have a gap."]}, "run_times": {"this_property": ["r²SCAN single point with electric field gradients, 2 runs (15 atoms, spin-polarised): 21 s (448 k-points) and 48 s (972 k-points) on 16 vCPUs (Intel Xeon).", "r²SCAN single point (15 atoms, 448 k-points, spin-polarised): 24 s on 16 vCPUs (Intel Xeon).", "Together these used 25 vCPU-minutes."]}}